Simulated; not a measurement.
{"formula": "Pb2V2O5(SeO3)2", "space_group": "P-1", "property": "relaxed structure and ground state", "method": {"name": "vdW-DF2", "program": "VASP 6.6.1", "in_general": "The crystal is relaxed with density functional theory in VASP, a plane-wave PAW code, using vdW-DF2, a nonlocal van der Waals functional, with spin. DFT starts from a learned potential's guess (PET-MAD or PET-OMat) where that lies near the starting structure, and from the starting structure too where the guess goes far. A few collinear magnetic orders are tried wherever a moment survives, and the relaxation keeps the starting symmetry unless such an order lowers it. All this is at 0 K, for perfectly ordered crystals, without zero-point energy, spin–orbit coupling or a Hubbard U. VASP gives the energies, forces and stresses, and our own optimiser moves the atoms and the cell, with the stress corrected for the finite cutoff.", "caveats": ["Spin–orbit coupling, which is left out, may narrow this gap. In our tests on 186 insulators with lead, pooled over methods from PBE and r²SCAN to hybrids and G₀W₀, it took 0.3 eV off the gap in the median, and up to 1.4."]}, "values": {"volume_Å3_per_atom": 15.37, "density_g_per_cm3": 5.4, "formation_energy_eV_per_atom": -1.778, "band_gap_eV": 2.39, "least_direct_gap_eV": 2.45, "magnetic_order": "none"}, "structure": {"cell": {"a": 7.041, "b": 7.383, "c": 10.185, "alpha": 97.04, "beta": 92.64, "gamma": 94.88}, "sites": [["Pb", "2i", 0.1247, 0.4486, 0.2508], ["Pb", "2i", 0.1814, 0.1427, 0.8931], ["V", "2i", 0.3262, 0.9472, 0.2523], ["V", "2i", 0.3278, 0.8363, 0.5519], ["Se", "2i", 0.3345, 0.6652, 0.9555], ["Se", "2i", 0.3443, 0.399, 0.6005], ["O", "2i", 0.1189, 0.7578, 0.9233], ["O", "2i", 0.1071, 0.7372, 0.5408], ["O", "2i", 0.1268, 0.7946, 0.2281], ["O", "2i", 0.2343, 0.3982, 0.7488], ["O", "2i", 0.2609, 0.1318, 0.1865], ["O", "2i", 0.2649, 0.474, 0.0376], ["O", "2i", 0.3249, 0.0177, 0.436], ["O", "2i", 0.3655, 0.9749, 0.7043], ["O", "2i", 0.4362, 0.6973, 0.3699], ["O", "2i", 0.447, 0.8254, 0.0931], ["O", "2i", 0.4547, 0.6317, 0.6223]], "relaxed_in": "vdW-DF2", "starting_structure": "a measured one from the Crystallography Open Database", "before_relaxation": {"space_group": "P-1", "cell": {"a": 6.832, "b": 7.181, "c": 9.857, "alpha": 96.03, "beta": 93.66, "gamma": 95.45}, "sites": [["Pb", "2i", 0.1366, 0.4492, 0.2531], ["Pb", "2i", 0.1778, 0.1435, 0.8967], ["V", "2i", 0.3343, 0.9421, 0.2479], ["V", "2i", 0.3427, 0.8411, 0.5517], ["Se", "2i", 0.3335, 0.6621, 0.953], ["Se", "2i", 0.3416, 0.403, 0.6021], ["O", "2i", 0.1173, 0.7511, 0.9223], ["O", "2i", 0.1202, 0.7345, 0.5298], ["O", "2i", 0.1332, 0.785, 0.2276], ["O", "2i", 0.2287, 0.3922, 0.7468], ["O", "2i", 0.2608, 0.1207, 0.175], ["O", "2i", 0.2685, 0.4733, 0.0389], ["O", "2i", 0.3345, 0.0283, 0.4327], ["O", "2i", 0.3615, 0.972, 0.7088], ["O", "2i", 0.4472, 0.7025, 0.3676], ["O", "2i", 0.451, 0.8193, 0.0872], ["O", "2i", 0.4632, 0.6279, 0.6275]]}}, "measured": ["Measured at an unlisted temperature: a = 6.832 Å, b = 7.181 Å, c = 9.857 Å, α = 96.03°, β = 93.66° and γ = 95.45° (Li et al., Inorganic Chemistry, 2010; COD 4315913). The relaxed volume is 9.5% larger. In the measured cell, the relaxed fractional coordinates put every atom within 0.15 Å of its measured place."], "notes_on_the_results": {"notes": ["Relaxed Pb₂V₂O₅(SeO₃)₂: space group P-1, 34 atoms in the primitive cell, 15.37 Å³ per atom, 5.40 g/cm³", "Neighbours: Pb1 has 6 O at 2.45 to 2.86 Å [1 more O at 3.11 Å]. Pb2 has 8 O at 2.54 to 3.03 Å [1 more O at 3.57 Å]. V1 and V2 have 6 O (5 at 1.65 to 2.21 and 1 at 2.48 to 2.58 Å) [VO₆ octahedron, uneven bonds, angles 71 to 109°]. Se1 and Se2 have 3 O at 1.73 to 1.82 Å [SeO₃ trigonal pyramid]. O1 has 1 Se at 1.75 Å and 3 Pb (1 at 2.65, 1 at 2.89 and 1 at 2.97 Å). O2 has 1 V at 1.65 Å. O3 has 1 V at 1.71 Å and 2 Pb at 2.55 and 2.59 Å. O4 has 1 Se at 1.73 Å and 2 Pb at 2.54 and 2.86 Å. O5 has 1 V at 1.68 Å and 2 Pb at 2.62 and 3.03 Å. O6 has 1 Se at 1.77 Å and 2 Pb at 2.45 and 2.70 Å. O7 has 3 V (1 at 1.88, 1 at 1.89 and 1 at 2.58 Å, the nearest two 119° apart). O8 has 2 V at 1.75 and 2.21 Å (110° apart) and 1 Pb at 2.61 Å. O9 has 1 Se at 1.78 Å, 2 V at 2.21 and 2.48 Å and 1 Pb at 2.86 Å. O10 has 1 Se at 1.82 Å, 1 V at 2.02 Å (Se–O–V 129°) and 1 Pb at 2.60 Å. O11 has 1 Se at 1.81 Å and 1 V at 2.01 Å (Se–O–V 122°). The shortest V–V distance is 3.25 Å and Pb–V 3.78 Å.", "Formation energy: −1.778 eV per atom, from fcc Pb (space group Fm-3m), bcc V (space group Im-3m), trigonal Se (space group P3_121) and O₂ molecules.", "Magnetism: no moments survive from a start with parallel spins.", "Band gap (vdW-DF2): 2.39 eV, indirect, from a point near k = (0.25, 0.1, −0.47) to a point near k = (−0.4, 0.38, 0.36). The least direct gap is 2.45 eV, at a point near k = (0.36, 0.14, −0.5). Spin–orbit coupling, which is left out, may narrow this gap. In our tests on 186 insulators with lead, pooled over methods from PBE and r²SCAN to hybrids and G₀W₀, it took 0.3 eV off the gap in the median, and up to 1.4. Here k is in the reciprocal axes of the conventional cell."]}, "run_times": {"this_calculation": ["The learned potential PET-OMat, first guess at the structure, which DFT may not use (34 atoms): 12 s on 4 vCPUs (AMD EPYC).", "VASP, vdW-DF2 single point (34 atoms, 12 k-points, spin-polarised, light settings): 5.4 min on 32 vCPUs (Intel Xeon).", "The learned potential PET-OMat, finite-difference Hessian to precondition DFT's relaxation, 2 runs (34 atoms): 16 to 19 s each on 4 vCPUs (AMD EPYC).", "VASP, vdW-DF2 relaxation, 2 runs (34 atoms): 17 min (48 k-points, 3 steps) and 33 min (12 k-points, 10 steps) on 32 vCPUs (AMD EPYC).", "VASP, vdW-DF2 single point with band energies (34 atoms, 18 k-points, bands at 232 k-points): 33 min on 32 vCPUs (AMD EPYC).", "Together these used 47 vCPU-hours."]}}